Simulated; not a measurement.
{"title": "Rh dissolved in RuTi", "series": ["Guests in RuTi, on the Ru site", "Guests in RuTi, on the Ti site", "Rh in intermetallic compounds, on a host atom's site"], "method": "Plane-wave PAW DFT in our DFT code, in a neutral periodic cell of the ideal crystal, of fixed size, at 0 K, with no zero-point energy or spin–orbit coupling. The learned potential PET-OMat-S 1.0 proposed starting structures, and gives none of the values. r²SCAN relaxed them with quicker settings: a 2×2×2 k-mesh, a smearing of 0.2 eV, coarser grids, larger cores for a host's late metals, and plane waves that fade out around 390 eV. r²SCAN's energies are single points at those structures, on a 5×5×5 mesh (interpolated from a coarser one) with that cutoff at 450 eV and a search for lower electronic and magnetic states, and are extrapolated from a smearing of 0.1 eV to none. PBEsol, RPBE and optB86b-vdW gave single points on the coarse mesh, with spin only where r²SCAN has moments and with those structures stretched to each one's own lattice, and take r²SCAN's correction for the mesh.", "definitions": "A solution energy is that of putting one guest atom in the crystal, and is positive where that costs energy. The guest comes from face-centred cubic Rh. A removed host atom goes to a reservoir at either of two limits. Each is where the host meets that pure element (hexagonal close-packed Ru; hexagonal close-packed Ti) or, if that comes first, where the other element's vacancies cost nothing. Each method has its own limits, which are named as in r²SCAN. These are outer bounds, which ignore antisites, the host's other compounds and any that the guest would form. A relaxation volume is by how much the defect would swell a free crystal, from the cell's pressure. The strain energy is roughly what that swelling would take off the solution energy, and hasn't been taken off. A route's highest saddle includes the making of any vacancy, and so is its activation energy in equilibrium, along its easiest direction. Routes and sites that aren't listed aren't compared, and may be lower.", "known_errors": "These solution energies haven't been checked against measurements. In compounds, activation energies were on average 51% off the measured ones, and 9 of 10 were too high. That misses our mark for the values. In tests, a final mesh 1.6 times as dense moved 9 solution energies by 0.03 eV on average (0.9% of their size, and 0.06 eV at most). Cells of twice the size moved 15 solution energies by 0.05 eV on average (1.4% of their size, and 0.19 eV at most). VASP in our DFT code's place moved 9 solution energies by 0.01 eV on average (0.3% of their size, and 0.03 eV at most).", "doubts": ["Some of these results are doubtful; see the notes after them."], "host": {"name": "RuTi", "structure": "CsCl type", "space_group": "Pm-3m (221)", "r²SCAN lattice constants, Å": [3.066, 3.066, 3.066], "r²SCAN bulk modulus, GPa": 229, "supercell": "108 sites, at least 13.01 Å from their images", "formation energy, eV per atom": {"r²SCAN": -0.85, "PBEsol": -0.75, "RPBE": -0.74, "optB86b-vdW": -0.76}, "r²SCAN mean Bader charges, e": {"Ru": -1.45, "Ti": 1.45}, "r²SCAN chemical potentials, in eV from the pure elements'": {"Ru-rich": {"Ru": 0.0, "Ti": -1.7}, "Ti-rich": {"Ru": -1.7, "Ti": 0.0}}}, "sites": {"on the Ru site": {"solution energy, eV": {"against pure Ru": {"r²SCAN": -0.02, "PBEsol": -0.09, "RPBE": -0.06, "optB86b-vdW": -0.06}, "Ru-rich": {"r²SCAN": -0.02, "PBEsol": -0.09, "RPBE": -0.06, "optB86b-vdW": -0.06}, "Ti-rich": {"r²SCAN": -1.71, "PBEsol": -1.6, "RPBE": -1.54, "optB86b-vdW": -1.59}}, "agreement": "r²SCAN, PBEsol, RPBE and optB86b-vdW put its value against pure Ru from -0.09 to -0.02 eV.", "in r²SCAN": {"guest's nearest atoms' distances, Å": {"Ti": [2.68, 2.68, 2.68, 2.68, 2.68, 2.68, 2.68, 2.68], "Ru": [3.06, 3.06, 3.06, 3.06, 3.06, 3.06]}, "guest's Bader charge, e": -1.49, "guest's Bader volume, Å³": 19.8, "guest's moment, μB": 0.0, "relaxation volume, Å³": 0.1, "those distances in the perfect crystal, Å": {"Ti": [2.66, 2.66, 2.66, 2.66, 2.66, 2.66, 2.66, 2.66], "Ru": [3.07, 3.07, 3.07, 3.07, 3.07, 3.07]}, "guest's distance from the site, Å": 0.0, "largest move of a host atom, Å": 0.02, "strain energy of the fixed cell, eV": 0.0, "atoms around the guest (x y z from it, Å)": "Ti 1.55 1.55 -1.55; Ti -1.55 1.55 1.55; Ti -1.55 1.55 -1.55; Ti -1.55 -1.55 -1.55; Ti 1.55 -1.55 1.55; Ti -1.55 -1.55 1.55; Ti 1.55 -1.55 -1.55; Ti 1.55 1.55 1.55; Ru 0.00 3.06 0.00; Ru -3.06 0.00 0.00; Ru 0.00 0.00 -3.06; Ru 3.06 0.00 0.00; Ru 0.00 -3.06 0.00; Ru 0.00 0.00 3.06"}}, "on the Ti site": {"solution energy, eV": {"against pure Ti": {"r²SCAN": 2.67, "PBEsol": 2.5, "RPBE": 2.39, "optB86b-vdW": 2.4}, "Ru-rich": {"r²SCAN": 0.97, "PBEsol": 0.99, "RPBE": 0.91, "optB86b-vdW": 0.87}, "Ti-rich": {"r²SCAN": 2.67, "PBEsol": 2.5, "RPBE": 2.39, "optB86b-vdW": 2.4}}, "agreement": "r²SCAN, PBEsol, RPBE and optB86b-vdW put its value against pure Ti from 2.39 to 2.67 eV, a spread of 10% of r²SCAN's value.", "in r²SCAN": {"guest's nearest atoms' distances, Å": {"Ru": [2.72, 2.72, 2.72, 2.72, 2.72, 2.72, 2.72, 2.72], "Ti": [2.97, 2.97, 2.97, 2.97, 2.97, 2.97]}, "guest's Bader charge, e": -0.56, "guest's Bader volume, Å³": 16.2, "guest's moment, μB": 0.97, "relaxation volume, Å³": -0.4, "those distances in the perfect crystal, Å": {"Ru": [2.66, 2.66, 2.66, 2.66, 2.66, 2.66, 2.66, 2.66], "Ti": [3.07, 3.07, 3.07, 3.07, 3.07, 3.07]}, "guest's distance from the site, Å": 0.0, "largest move of a host atom, Å": 0.1, "strain energy of the fixed cell, eV": 0.0, "atoms around the guest (x y z from it, Å)": "Ru 1.57 1.57 1.57; Ru 1.57 1.57 -1.57; Ru -1.57 1.57 1.57; Ru 1.57 -1.57 -1.57; Ru -1.57 -1.57 1.57; Ru 1.57 -1.57 1.57; Ru -1.57 -1.57 -1.57; Ru -1.57 1.57 -1.57; Ti 0.00 0.00 2.97; Ti 0.00 0.00 -2.97; Ti 2.97 0.00 0.00; Ti 0.00 2.97 0.00; Ti 0.00 -2.97 0.00; Ti -2.97 0.00 0.00"}}}, "compared": {"Ru-rich": {"lowest of these sites": {"r²SCAN": "Ru site", "PBEsol": "Ru site", "RPBE": "Ru site", "optB86b-vdW": "Ru site"}, "each route's highest saddle over the guest on its lowest site, eV": {"by Ru vacancies": {"r²SCAN": 7.06, "PBEsol": 6.83, "RPBE": 6.34, "optB86b-vdW": 6.65}, "by Ti vacancies": {"r²SCAN": 5.69, "PBEsol": 5.86, "RPBE": 5.23, "optB86b-vdW": 5.43}}, "lowest of these routes": {"r²SCAN": "by Ti vacancies", "PBEsol": "by Ti vacancies", "RPBE": "by Ti vacancies", "optB86b-vdW": "by Ti vacancies"}}, "Ti-rich": {"lowest of these sites": {"r²SCAN": "Ru site", "PBEsol": "Ru site", "RPBE": "Ru site", "optB86b-vdW": "Ru site"}, "each route's highest saddle over the guest on its lowest site, eV": {"by Ru vacancies": {"r²SCAN": 5.36, "PBEsol": 5.32, "RPBE": 4.86, "optB86b-vdW": 5.12}, "by Ti vacancies": {"r²SCAN": 10.78, "PBEsol": 10.38, "RPBE": 9.67, "optB86b-vdW": 10.02}}, "lowest of these routes": {"r²SCAN": "by Ru vacancies", "PBEsol": "by Ru vacancies", "RPBE": "by Ru vacancies", "optB86b-vdW": "by Ru vacancies"}}}, "notes_on_the_results": {"doubts": ["The route by Ru vacancies has doubts, which its own record lists.", "The route by Ti vacancies has doubts, which its own record lists."]}, "run_times": ["r²SCAN relaxation of the perfect supercell, in our DFT code (108 atoms): 68 s on 16 vCPUs (AMD EPYC).", "r²SCAN single points at the full cutoff, on the fine mesh with a search for lower electronic states, and on the coarse mesh, in our DFT code (108 atoms): 961 s on 16 vCPUs (AMD EPYC).", "single points in PBEsol, RPBE, optB86b-vdW, in our DFT code (108 atoms): 217 s on 8 vCPUs (AMD EPYC).", "relaxations of a reference crystal or molecule in each functional, in our DFT code, 8 runs (1 to 2 atoms): 6 to 13 s each on 8 vCPUs (AMD EPYC).", "a search for single sites' forms with the learned potential PET-OMat-S 1.0, which only proposes structures, 2 runs (108 atoms): 35 to 38 s each on 4 vCPUs (AMD EPYC).", "r²SCAN relaxations of one site, in our DFT code, 2 runs (108 atoms): 312 to 572 s each on 8 vCPUs (AMD EPYC 9755).", "r²SCAN single points at the full cutoff, on the fine mesh with a search for lower electronic states, and on the coarse mesh, in our DFT code, 2 runs (108 atoms): 35 to 47 s each on one H100.", "single points in PBEsol, RPBE, optB86b-vdW, in our DFT code, 2 runs (108 atoms): 11 to 28 s each on one H100."]}